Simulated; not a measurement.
{"formula": "Sc3AsSe2", "space_group": "C2/m", "property": "electric field gradients and quadrupole couplings", "method": {"name": "r²SCAN", "program": "dft", "known_error": "In our tests on 74 crystals, 83 quadrupole couplings of various elements lay typically 10% from the measured ones, and within 25% four times in five, though small ones can be far off."}, "notes": ["The gradients are for atoms at rest. Vzz is the tensor's principal value of largest size. A coupling is the size of eQVzz/h, for the isotope's tabulated quadrupole moment Q (Stone, IAEA, INDC(NDS)-0833, 2021). A site's number counts its element's sites in the structure's order."], "caution": "Some of these results are doubtful; see the notes after them.", "values": {"sites": {"Sc1": {"Vzz_1e21_V_per_m2": 1.25, "asymmetry": 0.18, "isotope": "45Sc", "quadrupole_coupling_size_MHz": 6.64, "highest_NQR_line_MHz": 1.42}, "Sc2": {"Vzz_1e21_V_per_m2": 1.39, "asymmetry": 0.21, "isotope": "45Sc", "quadrupole_coupling_size_MHz": 7.37, "highest_NQR_line_MHz": 1.57}, "As": {"Vzz_1e21_V_per_m2": 0.22, "asymmetry": 0.97, "isotope": "75As", "quadrupole_coupling_size_MHz": 1.64, "highest_NQR_line_MHz": 0.943}, "Se1": {"Vzz_1e21_V_per_m2": 0.37, "asymmetry": 0.01}, "Se2": {"Vzz_1e21_V_per_m2": -2.14, "asymmetry": 0.05}, "Se3": {"Vzz_1e21_V_per_m2": 0.8, "asymmetry": 0.01}}}, "structure": {"cell": {"a": 6.689, "b": 11.597, "c": 6.718, "beta": 109.33}, "sites": [["Sc", "4i", 0.2646, 0, 0.762], ["Sc", "8j", 0.249, 0.3286, 0.762], ["As", "4g", 0, 0.333, 0], ["Se", "2a", 0, 0, 0], ["Se", "2d", 0, 0.5, 0.5], ["Se", "4h", 0, 0.1643, 0.5]], "relaxed_in": "r²SCAN", "starting_structure": "a guess, made by putting other elements into another crystal's structure, and relaxing or resizing it with learned potentials"}, "ground_state": {"method": "r²SCAN", "program": "dft", "energy_above_hull_meV_per_atom": 4, "magnetic_order": "none"}, "notes_on_the_results": {"notes": ["At As, a coarser mesh of k-points changes the gradient by 7%.", "By Löwdin's projections, As's p orbital along the axis of Vzz holds 1.40 electrons, and the two across it 1.39 each on average. These counts move charge from anions to cations, so they compare only between sites with like neighbours, and to about 0.03 electron. In our tests an imbalance of under 0.2 electron followed the gradient poorly.", "At Sc1, Sc2, Se1, Se2 and Se3, a coarser mesh of k-points may change the gradient by up to a quarter, or by 0.04 × 10²¹ V/m² where it is small.", "Where the asymmetry is near 1, Vzz's sign and axis say little."]}, "run_times": {"this_property": ["r²SCAN single point with electric field gradients, 2 runs (12 atoms): 16 s (420 k-points) and 26 s (900 k-points) on 16 vCPUs (AMD EPYC).", "r²SCAN single point (12 atoms, 420 k-points): 23 s on 16 vCPUs (AMD EPYC).", "Together these used 17 vCPU-minutes."]}}